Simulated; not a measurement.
{"film": "Rh", "face": "Rh(211)", "precursor": "Rh(acac)(cod)", "co_reactants": ["Al(CH3)3"], "abbreviations": {"Hacac": "acetylacetone (enol), C5H8O2", "acac": "acetylacetonate, C5H7O2", "cod": "1,5-cyclooctadiene, C8H12"}, "about": "A calculated cycle of thermal atomic layer deposition (ALD), in growth on one face of the film itself, so it says nothing of nucleation on another material. Its values are calculated, and use a measurement only where they say so. The precursor and the process may never have been tried, and volatility wasn't calculated. * marks an adsorbed species, (g) a gas and (s) a solid. Formulas show which atoms are joined, and no multiple bonds.", "caveat": "In rev-vdW-DF2's tests of this slab with Cl, CO and an adatom, a finer k-mesh than the energies' moved an energy of adsorption by up to 0.02 eV (1.3%), a wider cell (where the site was the same) by 0.006 eV (0.4%), and more held layers by 0.03 eV (1.7%), where the percentages are of those energies' mean size. The clean slab has no moment in rev-vdW-DF2, but r²SCAN+rVV10 has a magnetic state that is 2 meV an atom lower, which isn't used.", "series": ["Thermal ALD on Rh(211) with Al(CH3)3, in which the metal's precursor changes", "Thermal ALD on Rh(211) from Rh(acac)(cod), in which the co-reactant changes", "Thermal ALD from Rh(acac)(cod) and Al(CH3)3, in which the film or its face changes"], "conditions": "Rh(acac)(cod) at 10 Pa for 2 s, then Al(CH3)3 at 100 Pa for 10 s, each followed by 5 s in vacuum. Single Al(CH3)3 units are in equilibrium with larger molecules, which are taken to land as such units with no barrier.", "method": {"slab": "The slab was cut from the crystal at rev-vdW-DF2's lattice (a = 3.811 Å), and is 8.4 Å thick, with its lowest 50% of atoms held. It has (111) terraces three atoms wide, between (100) steps.", "dft": "Plane-wave PAW DFT in our DFT code. Each adsorbed fragment and each step was calculated alone on a slab about 11 to 14 Å wide. Learned potentials proposed poses and paths, and rev-vdW-DF2 gave the structures and the adsorbates' harmonic vibrations. r²SCAN+rVV10, optB88-vdW and RPBE are single points on those. optB88-vdW is close kin to rev-vdW-DF2, so their agreement shows little. RPBE has no dispersion, and can leave a molecule unbound on those structures, which acts as a false barrier to its landing, so its kinetics means little for bulky precursors.", "network": "The steps were listed by rule: the loss of each ligand, the scissions of small fragments, chosen transfers of H and of ligands, and the ways to volatile products. A step outside that list may be faster. A metal complex or silane that any of our cycles doses is taken only in the pose in which it lands, even where a step makes it on the face. Some have a form that is lower by 0.2 to about 2 eV, so such a step can be far too slow. A larger ligand breaks down only by the one or two routes that a rough search with the learned potential PET-MAD found easiest, and takes H in one order. That choice matters: for one Ru precursor, adding other cycles' carbon fragments cut the growth 7 to 600 times, and the precursor's own deposition thousands of times. The co-reactant by itself runs on all this cycle's steps, which depend on the precursor's ligands, so its own deposit, and whether growth counts as self-limited, can differ greatly between cycles on one face.", "rates": "Harmonic transition-state theory, on the adsorbates' own modes less a saddle's lowest, with those under 50 cm⁻¹ raised to that, and ideal gases with their full entropy. There's no tunnelling, and equivalent paths count once. Diffusion and a molecule's landing in its adsorbed state are assumed to have no barrier. An atom joins or leaves a solid, with no barrier, as a bare adatom. On a flat face a lone one usually lies well above the solid, so the last ligand may leave more easily at a real step or island. A metal atom can also do so with one of the face's O, as at a kink, and in a further run with one halogen. Either can give etching, which may or may not be real. Where DFT's layers of a compound film's own elements, or of Al or Zn, gather into islands, atoms also pass straight between those and the solids, which can speed etching as well as growth, though a step's values are a lone adatom's. Other atoms first have to leave theirs.", "simulation": "Our own mean-field rate equations, with 15 sites a nm² and nothing fitted to measurements, ran from the clean face for up to 100 cycles. Residues can go on building up for thousands, so even a growth that isn't marked as still changing may later fall, or stop. By-products never return, one with a metal, Si or B but no C or H leaves no faster than its vapour pressure in that functional allows (where it isn't also a reactant, and the calculated solids and 100 Pa of O2 can make it up; RPBE's is often many powers of ten above the others', and can give false etching), and the face keeps its structure. In a cycle, residues stay on top and block the face, and a solid that their chemical potentials favour is only noted. The precursor was also run by itself, on the steps that all its cycles on this face share, and once more with its metal's carbides, nitrides, oxides and phosphides free to grow and one atomic layer of the film within reach. Any carbon of its own can also become graphite, with no barrier, in a third such run, and in no other. In those three its own O, and its N except on a nitride, are crowded as its other fragments are. No other solid has a surface of its own, so the model can miss the growth of an oxide that ends a real window. The cycles ended sooner only where they repeated exactly, or were very slow to integrate. Any others are marked as still changing if their deposit varied by over 5% plus 0.005 atoms a nm² in the last 30, unless they swing. A swing's mean can depend on the time steps. Bare foreign adatoms that are under 1e-20 a site name no solid, unless the face also holds islands of them, or bare carbon chains.", "crowding": "A fragment's binding weakens as in DFT's layers of it, or of one with the same two or more atoms other than H, and steeply beyond the densest, which a small cell can make too sharp for a large ligand. Any other, and NH3, is raised by the layer's spreading pressure times its van der Waals footprint, and if it's volatile by at most its binding. Any attraction in DFT's layers is left out, unless single atoms gather into islands. A gas with a calculated vapour pressure counts as volatile above 1e-4 Pa, a sharp switch that can itself start or stop the growth. Only this cycle's own layers lend their curves, so another cycle on this face may crowd the same fragment differently. A molecule that may lie on top of the layer takes almost no room, so one that evaporates slowly can pile up past a layer. A metal complex's saddle is raised as its reactants are, and any other by the mean of its two sides. There are no hydrogen bonds between unlike species, so NH3 and H2O are hindered too much. In 5678 of our rev-vdW-DF2 calculations of a fragment or a saddle in a layer of another, made after this rule was chosen, the mean rise was 0.52 eV, and 0.80 eV by this rule, whose mean error was 0.50 eV (77% of the rises' mean size). 40% of those layers were of O, CO, Cl or F, and 75% on pure metals. A full layer can jam, since a step's products need their whole size in it, which can give a false lack of growth. Growth can be very sensitive to those sizes: making one residue 7% smaller cut one cycle's a hundredfold, and giving fragments that differ only in H their own sizes, in place of one, moved some onsets by over 200 K, in several functionals alike. The model also assumes that H crowds only H, that bare metal atoms crowd only each other, that a co-reactant's own O, N, halogen, Si, B, Al or Zn species crowd only each other (but for O beside a halide or oxide precursor), and that all the rest crowd each other. In DFT's layers those groups do crowd each other. The assumption stands in for a real layer's defects and for reactions on top of it, so the groups' amounts can add up to more than a real face holds. One further run has a single group. Where a layer was calculated in two cells, and its lone fragment binds more strongly in the wider one than in the narrower, that gain is left out, as is any smaller repulsion."}, "checks_against_measurements": ["This model missed our pass mark against published processes (70% of each outcome right, and temperatures within 50 K, better than guessing their median and 75% in order). So did an earlier version, whose cases guided its changes. It ran at its own doses, on flat faces, and is fitted to no case, but wasn't built blind to any. Growth counted, self-limited or not, at any temperature that the paper tried, unless one foreign solid stayed favoured. The figures are rev-vdW-DF2's. Its new cases are too few for a pass. Of 6 processes that grew the metal, it grew it in 3, but all of those are just old cases with one more dose. In 6 that grew an oxide or a nitride, it grew no metal, but nothing else either. For 7 precursors, its temperatures of decomposition were a mean 219 K from the published ones (42% of the absolute temperature; +162 K with its sign), or 120 K (23%; +40 K) if their carbon can become graphite, against 85 K for guessing their median. Many of the published ones are only upper bounds, and one is disputed. On the old cases, which are no test of the changes, it grew the metal in 19 of the 24 that did (RPBE in 4, and rev-vdW-DF2 in 2 if every adsorbate crowds every other), and wrongly in 3 of the 11 that didn't. It was off by 78 K (16%; +58 K) in 18 lowest reported temperatures of growth, against 47 K for guessing, and by 267 K (50%; +255 K) in 8 of decomposition, or 126 K (24%; +37 K) with graphite, against 86 K. Temperatures outside 50 to 650 °C count as those ends, and without graphite 9 of the 15 precursors didn't decompose below 650 °C. Most of the processes that grew the metal burn the ligands of Ru, Rh or Ir, and none confirms the model's growth from a chloride, or of a silicide or an aluminide.", "Against the tabulated enthalpies of 26 whole reactions of 12 precursors (halides, carbonyls and RuO₄), for each molecule of precursor, the mean absolute error was 1.57 eV (47% of the mean size) in rev-vdW-DF2, 1.59 (47%) in r²SCAN+rVV10, 1.94 (57%) in optB88-vdW and 1.76 (52%) in RPBE. Every one was too far uphill in every method, so the methods' spread doesn't show this error. VASP repeated three of them in all but RPBE, and was a further 0.05 to 0.36 eV uphill (2% to 13% of the error). In rev-vdW-DF2, 93 differences between them of over 0.3 eV (5.1 on average) were 15% off, and 95% had the right sign. So rev-vdW-DF2 missed our pass mark (0.5 eV and 15%). For 3 that burn two precursors' ligands, the mean absolute error was 5.53 eV (8.9% of the mean size) in rev-vdW-DF2, 4.46 (7.1%) in r²SCAN+rVV10, 5.67 (9.1%) in optB88-vdW and 4.88 (7.8%) in RPBE. So rev-vdW-DF2 missed our pass mark (the same).", "Against 15 barriers of small molecules on Ru, Rh, Ir and NiAl, derived from measurements (three are those of functionals that match molecular beams, one of them RPBE), the mean absolute error was 0.41 eV (46% of the mean size) in rev-vdW-DF2, 0.50 (55%) in r²SCAN+rVV10, 0.35 (39%) in optB88-vdW and 0.16 (18%) in RPBE. On average rev-vdW-DF2 put the 7 from the gas 0.56 eV (77%) too low, the 5 splittings on the surface 0.29 eV (31%) too low and the 3 recombinations 0.28 eV (22%) too high. In rev-vdW-DF2, 29 differences between them of over 0.2 eV (0.87 on average) were 58% off, and 86% had the right sign. So rev-vdW-DF2 missed our pass mark (0.2 eV and 25%, with differences under 50% off and 85% right in sign). RPBE met it. Trends between faces are barely tested. No measured case had a halogen, a precursor or a large ligand, or was on Mo or a silicide.", "Against 9 binding energies of H, O and small molecules on Ru, Rh and Ir, derived from measurements, the mean absolute error was 0.33 eV (29% of the mean size) in rev-vdW-DF2, 0.49 (43%) in r²SCAN+rVV10, 0.33 (29%) in optB88-vdW and 0.29 (25%) in RPBE. In rev-vdW-DF2, all of them were too strong. RPBE's error is mostly that of NH₃ and two alkanes, which it binds too weakly or not at all. In rev-vdW-DF2, 7 differences between them of over 0.2 eV (0.61 on average) were 25% off, and 100% had the right sign. So rev-vdW-DF2 missed our pass mark (0.2 eV and 25%, with differences under 50% off and 85% right in sign). Trends between faces are barely tested. No measured case had a halogen, a precursor or a large ligand, or was on Mo or a compound."], "this_network": {"fragments": 107, "steps": {"with a saddle": 138, "with no saddle on their lowest proposed path": 2, "with an estimated top": 2}, "layers": 14}, "how_steps_are_given": "Each functional's list is the reaction energy and the barrier (electronic, in eV), and log10 of the rate constant per second at 200, 300 and 400 °C. All are for the bare face, and count from reactants that lie apart, so crowding changes them. A rate is the constant times each reactant's coverage, and a landing's is for one site at its dose's pressure. The bonds and the prefactor are rev-vdW-DF2's, and the prefactor goes with the electronic barrier at 300 °C. The lists of fastest steps rank only scissions, chosen transfers and desorption, and not additions or most other reverse steps, which may be faster.", "cycle": {"simulation": "rev-vdW-DF2's at 400 °C", "outcome": "no growth of Rh, with solid C favoured", "route": "A closed route for one unit of film, which doesn't run at any useful rate. It's pieced together from the commonest steps in any of that simulation's cycles, with a preference for taking up a co-reactant and for ordinary by-products. On balance this route takes up no Al(CH3)3.", "net": {"reaction": "Rh(acac)(cod)(g) → Rh(s) + 11/2 C2H2(g) + 2 CO(g) + 4 H2(g)", "electronic energy, and free energy at 200, 300 and 400 °C with each gas at 1 bar, in eV": {"rev-vdW-DF2": [16.73, 7.42, 5.79, 4.16], "r²SCAN+rVV10": [17.99, 8.68, 7.05, 5.41], "optB88-vdW": [16.29, 6.98, 5.36, 3.72], "RPBE": [14.72, 5.41, 3.78, 2.15]}, "agreement": "The functionals agree on the sign at 300 °C, where they differ by up to 3.27 eV, or 60% of its mean size.", "by_other_methods": {"about": "Enthalpy at 298 K, partly from measurement. The gases and the solid's free atoms are in each method, in Gaussians, with rev-vdW-DF2's vibrations. The atoms condense by their elements' measured enthalpies of sublimation (CRC Handbook, 2000), and a compound forms from its elements in rev-vdW-DF2. It has no spin–orbit coupling, whose lowering of a heavy atom would put deposition further downhill. No rate or simulation uses it. Against the tabulated enthalpies of 12 reductions of gaseous halides and oxides by H₂, the mean absolute error was 0.46 eV (20% of the mean size) in ωB97M-V, 0.55 (23%) in ωB97M(2) and 0.35 (15%) in CCSD(T). So ωB97M-V missed our pass mark (0.5 eV and 15%). On the 26 reactions by which the slabs' methods were checked, the mean absolute error was 0.72 eV (21% of the mean size) in ωB97M-V, 0.85 (25%) in ωB97M(2) and 0.32 (9.4%) in CCSD(T). On the 3 that burn ligands, the mean absolute error was 1.68 eV (2.7% of the mean size) in ωB97M-V, 1.68 (2.7%) in ωB97M(2) and 0.32 (2.1%) in CCSD(T) (on the 1 that gave a value). No scored case had Rh or Ir.", "enthalpy_at_25_°C_eV": {"CCSD(T)": 13.63, "ωB97M-V": 13.88, "ωB97M(2)": 14.22}}}, "doses": [{"dose": "Rh(acac)(cod)", "sum": "Rh(acac)(cod)(g) + 11/2 CCHCC* → Rh(s) + 33/4 CCHCHC* + 2 CO(g) + 4 H2(g)", "steps": [{"step": "Rh(acac)(cod)(g) → Rh(acac)(cod)*", "rev-vdW-DF2": [-3.51, 0.0, 3.7, 3.6, 3.6], "r²SCAN+rVV10": [-4.26, 0.0, 3.7, 3.6, 3.6], "optB88-vdW": [-3.45, 0.0, 3.7, 3.6, 3.6], "RPBE": [-0.16, 0.0, -0.2, -0.6, -0.8]}, {"step": "Rh(acac)(cod)* → Rh(cyclo[CCH2CH2CHCHCH2CH2CH])(acac)* + H*", "rev-vdW-DF2": [-0.44, 0.27, 11.4, 11.8, 12.0], "r²SCAN+rVV10": [-0.45, 0.3, 11.1, 11.5, 11.8], "optB88-vdW": [-0.32, 0.26, 11.4, 11.8, 12.1], "RPBE": [-0.3, 0.28, 11.3, 11.7, 12.0], "bonds_at_the_saddle": "C–H 1.59 Å", "log10_prefactor": 14.1}, {"step": "Rh(cyclo[CCH2CH2CHCHCH2CH2CH])(acac)* → Rh(acac)* + cyclo[CCH2CH2CHCHCH2CH2CH]*", "rev-vdW-DF2": [-0.37, 0.07, 11.8, 11.9, 12.0], "r²SCAN+rVV10": [-0.42, 0.08, 11.7, 11.9, 12.0], "optB88-vdW": [-0.36, 0.06, 11.9, 12.1, 12.1], "RPBE": [-0.62, 0.04, 12.2, 12.3, 12.3], "bonds_at_the_saddle": "Rh–C 2.47 Å", "log10_prefactor": 12.6}, {"step": "cyclo[CCH2CH2CHCHCH2CH2CH]* → cyclo[CCH2CH2CHCHCHCH2CH]* + H*", "rev-vdW-DF2": [-0.31, 0.43, 9.3, 10.0, 10.4], "r²SCAN+rVV10": [-0.32, 0.47, 9.0, 9.7, 10.2], "optB88-vdW": [-0.29, 0.49, 8.8, 9.5, 10.0], "RPBE": [-0.15, 0.58, 7.8, 8.7, 9.3], "bonds_at_the_saddle": "C–H 1.46 Å", "log10_prefactor": 13.8}, {"step": "cyclo[CCH2CH2CHCHCHCH2CH]* → cyclo[CCCH2CH2CHCHCHCH2]* + H*", "rev-vdW-DF2": [-0.58, 0.37, 10.1, 10.6, 11.0], "r²SCAN+rVV10": [-0.76, 0.28, 11.1, 11.4, 11.7], "optB88-vdW": [-0.51, 0.46, 9.1, 9.8, 10.3], "RPBE": [-0.33, 0.65, 7.1, 8.2, 8.9], "bonds_at_the_saddle": "C–H 1.50 Å", "log10_prefactor": 13.9}, {"step": "cyclo[CCCH2CH2CHCHCHCH2]* → cyclo[CCCH2CH2CCHCHCH2]* + H*", "rev-vdW-DF2": [0.28, 0.83, 6.3, 7.5, 8.3], "r²SCAN+rVV10": [0.26, 0.84, 6.2, 7.5, 8.3], "optB88-vdW": [0.42, 0.99, 4.6, 6.1, 7.2], "RPBE": [0.66, 1.23, 2.1, 4.0, 5.4], "bonds_at_the_saddle": "C–H 1.62 Å", "log10_prefactor": 14.8}, {"step": "cyclo[CCCH2CH2CCHCHCH2]* → cyclo[CCCH2CHCCHCHCH2]* + H*", "rev-vdW-DF2": [-0.13, 0.61, 7.7, 8.7, 9.3], "r²SCAN+rVV10": [-0.19, 0.63, 7.5, 8.5, 9.2], "optB88-vdW": [-0.06, 0.69, 6.9, 8.0, 8.8], "RPBE": [-0.01, 0.71, 6.7, 7.8, 8.6], "bonds_at_the_saddle": "C–H 1.59 Å", "log10_prefactor": 14.1}, {"step": "Rh(acac)* → Rh(CH3C(O)CHC(CH2)O)* + H*", "rev-vdW-DF2": [-0.56, 0.42, 9.5, 10.0, 10.4], "r²SCAN+rVV10": [-0.66, 0.42, 9.6, 10.1, 10.5], "optB88-vdW": [-0.5, 0.51, 8.6, 9.3, 9.8], "RPBE": [-0.29, 0.55, 8.2, 9.0, 9.5], "bonds_at_the_saddle": "C–H 1.44 Å", "log10_prefactor": 13.8}, {"step": "Rh(CH3C(O)CHC(CH2)O)* → Rh* + CH3C(O)CHC(CH2)O*", "rev-vdW-DF2": [0.36, 1.07, 2.0, 4.0, 5.3], "r²SCAN+rVV10": [0.38, 1.02, 2.5, 4.3, 5.7], "optB88-vdW": [0.37, 1.06, 2.1, 4.0, 5.4], "RPBE": [0.27, 1.01, 2.6, 4.5, 5.8], "bonds_at_the_saddle": "Rh–O 3.00 Å", "log10_prefactor": 13.3}, {"step": "cyclo[CCCH2CHCCHCHCH2]* → cyclo[CCCH2CHCCCHCH2]* + H*", "rev-vdW-DF2": [-0.33, 0.27, 10.9, 11.3, 11.6], "r²SCAN+rVV10": [-0.38, 0.26, 11.0, 11.4, 11.6], "optB88-vdW": [-0.3, 0.31, 10.5, 11.0, 11.3], "RPBE": [-0.32, 0.29, 10.7, 11.1, 11.4], "bonds_at_the_saddle": "C–H 1.58 Å", "log10_prefactor": 13.7}, {"step": "cyclo[CCCH2CHCCCHCH2]* → CCHCH2CCCH2CHC*", "rev-vdW-DF2": [-0.37, 0.92, 4.0, 5.6, 6.8], "r²SCAN+rVV10": [-0.47, 0.91, 4.1, 5.7, 6.9], "optB88-vdW": [-0.29, 0.95, 3.6, 5.4, 6.6], "RPBE": [-0.28, 0.92, 3.9, 5.6, 6.8], "bonds_at_the_saddle": "C–C 1.94 Å", "log10_prefactor": 13.7}, {"step": "CH3C(O)CHC(CH2)O* → CH2C(O)CHC(CH2)O* + H*", "rev-vdW-DF2": [-0.23, 0.53, 8.3, 9.0, 9.6], "r²SCAN+rVV10": [-0.37, 0.48, 8.8, 9.4, 9.9], "optB88-vdW": [-0.19, 0.59, 7.7, 8.5, 9.2], "RPBE": [0.18, 0.84, 5.0, 6.4, 7.3], "bonds_at_the_saddle": "C–H 1.42 Å", "log10_prefactor": 13.7}, {"step": "CH2C(O)CHC(CH2)O* → CH2C(O)CHC(CH)O* + H*", "rev-vdW-DF2": [-0.08, 0.58, 8.1, 9.0, 9.6], "r²SCAN+rVV10": [-0.18, 0.55, 8.4, 9.3, 9.8], "optB88-vdW": [0.03, 0.69, 6.9, 8.0, 8.8], "RPBE": [0.11, 0.78, 6.0, 7.3, 8.1], "bonds_at_the_saddle": "C–H 1.61 Å", "log10_prefactor": 14.1}, {"step": "CCHCH2CCCH2CHC* → CCHCH2CCCHCHC* + H*", "rev-vdW-DF2": [-0.51, 0.56, 8.4, 9.3, 9.9], "r²SCAN+rVV10": [-0.62, 0.53, 8.8, 9.6, 10.1], "optB88-vdW": [-0.47, 0.63, 7.6, 8.6, 9.3], "RPBE": [-0.52, 0.56, 8.4, 9.3, 9.9], "bonds_at_the_saddle": "C–H 1.52 Å", "log10_prefactor": 14.2}, {"step": "CH2C(O)CHC(CH)O* → CH2C(O)CHC(C)O* + H*", "rev-vdW-DF2": [-0.25, 0.59, 8.3, 9.2, 9.8], "r²SCAN+rVV10": [-0.29, 0.62, 8.0, 9.0, 9.6], "optB88-vdW": [-0.18, 0.69, 7.2, 8.3, 9.1], "RPBE": [-0.32, 0.57, 8.6, 9.4, 10.0], "bonds_at_the_saddle": "C–H 1.46 Å", "log10_prefactor": 14.4}, {"step": "CCHCH2CCCHCHC* → CCH2CHC* + CCHCHC*", "rev-vdW-DF2": [-0.07, 1.6, -3.7, -0.7, 1.4], "r²SCAN+rVV10": [-0.24, 1.55, -3.2, -0.3, 1.7], "optB88-vdW": [0.0, 1.69, -4.6, -1.5, 0.7], "RPBE": [-0.09, 1.65, -4.2, -1.1, 1.0], "bonds_at_the_saddle": "C–C 1.97 Å", "log10_prefactor": 13.4}, {"step": "CH2C(O)CHC(C)O* → CHC(O)CHC(C)O* + H*", "rev-vdW-DF2": [0.17, 0.86, 5.3, 6.6, 7.6], "r²SCAN+rVV10": [0.09, 0.85, 5.4, 6.7, 7.7], "optB88-vdW": [0.29, 0.99, 4.0, 5.6, 6.7], "RPBE": [0.39, 1.09, 2.9, 4.7, 6.0], "bonds_at_the_saddle": "C–H 1.61 Å", "log10_prefactor": 14.2}, {"step": "CHC(O)CHC(C)O* → CC(O)CHC(C)O* + H*", "rev-vdW-DF2": [-0.59, 0.54, 9.0, 9.8, 10.4], "r²SCAN+rVV10": [-0.66, 0.52, 9.1, 9.9, 10.4], "optB88-vdW": [-0.49, 0.62, 8.1, 9.0, 9.7], "RPBE": [-0.63, 0.51, 9.3, 10.0, 10.6], "bonds_at_the_saddle": "C–H 1.53 Å", "log10_prefactor": 14.5}, {"step": "CC(O)CHC(C)O* → CHC(C)O* + CCO*", "rev-vdW-DF2": [0.15, 1.38, 0.2, 2.7, 4.5], "r²SCAN+rVV10": [0.2, 1.6, -2.2, 0.8, 2.8], "optB88-vdW": [0.11, 1.29, 1.1, 3.5, 5.1], "RPBE": [-0.28, 1.0, 4.3, 6.1, 7.3], "bonds_at_the_saddle": "C–C 1.95 Å", "log10_prefactor": 14.8}, {"step": "CCH2CHC* → CCHCHC* + H*", "rev-vdW-DF2": [-0.33, 0.63, 8.0, 8.9, 9.6], "r²SCAN+rVV10": [-0.41, 0.62, 8.1, 9.0, 9.6], "optB88-vdW": [-0.25, 0.74, 6.9, 8.0, 8.7], "RPBE": [-0.19, 0.75, 6.7, 7.8, 8.6], "bonds_at_the_saddle": "C–H 1.41 Å", "log10_prefactor": 14.4}, {"step": "CHC(C)O* → CCO* + CH*", "rev-vdW-DF2": [-0.44, 0.91, 4.3, 5.9, 7.1], "r²SCAN+rVV10": [-0.55, 0.96, 3.8, 5.5, 6.7], "optB88-vdW": [-0.31, 1.03, 3.0, 4.9, 6.2], "RPBE": [-0.28, 1.11, 2.2, 4.2, 5.6], "bonds_at_the_saddle": "C–C 1.88 Å", "log10_prefactor": 13.9}, {"step": "CCO* → CO* + C*", "times": "2", "rev-vdW-DF2": [-0.96, 0.45, 8.7, 9.5, 10.1], "r²SCAN+rVV10": [-1.08, 0.47, 8.5, 9.4, 10.0], "optB88-vdW": [-0.93, 0.45, 8.7, 9.5, 10.1], "RPBE": [-1.0, 0.44, 8.8, 9.6, 10.2], "bonds_at_the_saddle": "C–C 1.90 Å", "log10_prefactor": 13.5}, {"step": "CO* → CO(g)", "times": "2", "rev-vdW-DF2": [2.17, 2.17, -6.7, -2.8, -0.1], "r²SCAN+rVV10": [2.37, 2.37, -8.8, -4.5, -1.6], "optB88-vdW": [2.11, 2.11, -6.1, -2.3, 0.3], "RPBE": [1.76, 1.76, -2.3, 0.9, 3.0], "log10_prefactor": 16.3}, {"step": "CH* → C* + H*", "rev-vdW-DF2": [-0.16, 0.72, 6.8, 7.9, 8.7], "r²SCAN+rVV10": [-0.24, 0.72, 6.8, 7.9, 8.7], "optB88-vdW": [-0.09, 0.81, 5.8, 7.1, 8.0], "RPBE": [-0.11, 0.77, 6.2, 7.5, 8.3], "bonds_at_the_saddle": "C–H 1.37 Å", "log10_prefactor": 14.2}, {"step": "2 C* → C2*", "times": "3/4", "rev-vdW-DF2": [0.57, 2.02, -8.1, -4.4, -1.8], "r²SCAN+rVV10": [0.72, 2.25, -10.6, -6.4, -3.5], "optB88-vdW": [0.42, 1.91, -7.0, -3.4, -1.0], "RPBE": [0.5, 1.9, -6.9, -3.4, -0.9], "bonds_at_the_saddle": "C–C 1.93 Å", "log10_prefactor": 13.3}, {"step": "C2* + H* → CHC*", "times": "3/4", "rev-vdW-DF2": [-0.39, 0.66, 6.0, 7.2, 8.1], "r²SCAN+rVV10": [-0.32, 0.73, 5.3, 6.6, 7.6], "optB88-vdW": [-0.44, 0.67, 5.9, 7.2, 8.0], "RPBE": [-0.48, 0.65, 6.1, 7.3, 8.2], "bonds_at_the_saddle": "C–H 1.56 Å", "log10_prefactor": 13.1}, {"step": "CHC* + C* → CCHC*", "times": "3/4", "rev-vdW-DF2": [0.89, 1.95, -7.6, -3.9, -1.4], "r²SCAN+rVV10": [1.07, 2.07, -8.8, -5.0, -2.3], "optB88-vdW": [0.8, 2.01, -8.2, -4.4, -1.8], "RPBE": [0.83, 1.99, -8.0, -4.3, -1.7], "bonds_at_the_saddle": "C–C 1.80 Å", "log10_prefactor": 13.2}, {"step": "CCHC* + C* → CCHCC*", "times": "3/4", "rev-vdW-DF2": [0.58, 1.49, -2.5, 0.2, 2.2], "r²SCAN+rVV10": [0.74, 1.67, -4.4, -1.3, 0.8], "optB88-vdW": [0.57, 1.51, -2.7, 0.1, 2.0], "RPBE": [0.64, 1.52, -2.8, 0.0, 2.0], "bonds_at_the_saddle": "C–C 1.96 Å", "log10_prefactor": 13.3}, {"step": "CCHCC* + H* → CCHCHC*", "times": "25/4", "rev-vdW-DF2": [-0.57, 0.58, 6.7, 7.8, 8.6], "r²SCAN+rVV10": [-0.58, 0.64, 6.1, 7.3, 8.2], "optB88-vdW": [-0.7, 0.6, 6.5, 7.7, 8.5], "RPBE": [-0.71, 0.6, 6.6, 7.7, 8.5], "bonds_at_the_saddle": "C–H 1.64 Å", "log10_prefactor": 13.0}, {"step": "2 H* → H2*, with no saddle by assumption", "times": "4", "note": "Many starts of H2* fell apart as they relaxed on the learned potential PET-MAD, so the simulation lets it split and rejoin with no saddle, beside any path that has one. DFT didn't test that.", "reaction_energy_eV": {"rev-vdW-DF2": 0.54, "r²SCAN+rVV10": 0.6, "optB88-vdW": 0.52, "RPBE": 0.48}}, {"step": "H2* → H2(g)", "times": "4", "rev-vdW-DF2": [0.59, 0.59, 8.3, 9.3, 10.0], "r²SCAN+rVV10": [0.75, 0.75, 6.5, 7.8, 8.7], "optB88-vdW": [0.52, 0.52, 9.0, 9.8, 10.4], "RPBE": [0.38, 0.38, 10.5, 11.1, 11.5], "log10_prefactor": 14.4}, {"step": "Rh* → Rh(s)", "reaction_energy_eV": {"rev-vdW-DF2": -0.4, "r²SCAN+rVV10": -0.39, "optB88-vdW": -0.38, "RPBE": -0.34}}]}, {"dose": "Al(CH3)3", "sum": "33/4 CCHCHC* → 11/2 CCHCC* + 11/2 C2H2(g)", "steps": [{"step": "CCHCHC* → CCHCC* + H*", "times": "33/4", "rev-vdW-DF2": [0.57, 1.16, 3.1, 5.0, 6.3], "r²SCAN+rVV10": [0.58, 1.22, 2.5, 4.5, 5.9], "optB88-vdW": [0.7, 1.3, 1.6, 3.7, 5.2], "RPBE": [0.71, 1.31, 1.5, 3.6, 5.2], "bonds_at_the_saddle": "C–H 1.64 Å", "log10_prefactor": 15.2}, {"step": "CCHCC* → CCHC* + C*", "times": "11/4", "rev-vdW-DF2": [-0.58, 0.91, 3.8, 5.4, 6.6], "r²SCAN+rVV10": [-0.74, 0.92, 3.6, 5.3, 6.5], "optB88-vdW": [-0.57, 0.94, 3.4, 5.2, 6.4], "RPBE": [-0.64, 0.88, 4.0, 5.7, 6.8], "bonds_at_the_saddle": "C–C 1.96 Å", "log10_prefactor": 13.4}, {"step": "CCHC* → CHC* + C*", "times": "11/4", "rev-vdW-DF2": [-0.89, 1.06, 2.3, 4.2, 5.6], "r²SCAN+rVV10": [-1.07, 1.0, 3.0, 4.8, 6.0], "optB88-vdW": [-0.8, 1.21, 0.8, 2.9, 4.5], "RPBE": [-0.83, 1.16, 1.3, 3.4, 4.9], "bonds_at_the_saddle": "C–C 1.80 Å", "log10_prefactor": 13.6}, {"step": "2 C* → C2*", "times": "11/4", "values": "as above"}, {"step": "C2* + H* → CHC*", "times": "11/4", "values": "as above"}, {"step": "CHC* + H* → C2H2*", "times": "11/2", "rev-vdW-DF2": [0.43, 0.64, 6.3, 7.5, 8.3], "r²SCAN+rVV10": [0.5, 0.68, 5.8, 7.1, 8.0], "optB88-vdW": [0.37, 0.65, 6.1, 7.3, 8.2], "RPBE": [0.44, 0.64, 6.2, 7.4, 8.3], "bonds_at_the_saddle": "C–H 1.55 Å", "log10_prefactor": 13.1}, {"step": "C2H2* → C2H2(g)", "times": "11/2", "rev-vdW-DF2": [3.15, 3.15, -16.0, -10.2, -6.2], "r²SCAN+rVV10": [3.5, 3.5, -19.7, -13.3, -8.8], "optB88-vdW": [2.98, 2.98, -14.2, -8.7, -4.9], "RPBE": [2.25, 2.25, -6.4, -2.3, 0.5], "log10_prefactor": 17.5}]}]}, "competing_reactions": {"fastest_steps_of_each_reactant_and_ligand": {"Rh(acac)(cod)*": [{"step": "Rh(acac)(cod)* → Rh(cyclo[CCH2CH2CHCHCH2CH2CH])(acac)* + H*", "values": "as above"}, {"step": "Rh(acac)(cod)* → Rh(cyclo[CH2CH2CHCHCH2CHCHCH])(acac)* + H*", "rev-vdW-DF2": [-0.77, 0.4, 10.0, 10.5, 10.9], "r²SCAN+rVV10": [-0.81, 0.38, 10.2, 10.7, 11.1], "optB88-vdW": [-0.8, 0.51, 8.9, 9.6, 10.2], "RPBE": [-0.84, 0.5, 8.9, 9.7, 10.2], "bonds_at_the_saddle": "C–H 1.46 Å", "log10_prefactor": 14.1}, {"step": "Rh(acac)(cod)* → Rh(cod)* + acac*", "rev-vdW-DF2": [-0.76, 0.23, 9.9, 10.3, 10.6], "r²SCAN+rVV10": [-0.7, 0.29, 9.2, 9.7, 10.1], "optB88-vdW": [-0.8, 0.22, 10.0, 10.4, 10.7], "RPBE": [-1.26, 0.25, 9.7, 10.1, 10.5], "bonds_at_the_saddle": "Rh–O 3.16 Å", "log10_prefactor": 12.3}, {"step": "Rh(acac)(cod)* → Rh(acac)(cod)(g)", "rev-vdW-DF2": [3.51, 3.51, -18.9, -12.2, -7.6], "r²SCAN+rVV10": [4.26, 4.26, -26.8, -18.8, -13.2], "optB88-vdW": [3.45, 3.45, -18.3, -11.7, -7.2], "RPBE": [0.16, 0.16, 13.0, 13.1, 13.1], "log10_prefactor": 18.6}], "Al(CH3)3*": [{"step": "Al(CH3)3* → Al(CH3)2* + CH3*", "note": "Its lowest proposed path had no saddle. Any further barrier is the height of a pose on that path over the lowest one. In DFT further bonds parted beyond its top.", "rev-vdW-DF2": [-0.95, 0.0, 13.0, 13.1, 13.1], "r²SCAN+rVV10": [-0.97, 0.0, 13.0, 13.1, 13.1], "optB88-vdW": [-0.85, 0.0, 13.0, 13.1, 13.1], "RPBE": [-1.03, 0.0, 13.0, 13.1, 13.1], "log10_prefactor": 13.1}, {"step": "Al(CH3)3* → Al(CH3)* + 2 CH3*, with no saddle by assumption", "note": "Many starts of Al(CH3)3* fell apart as they relaxed on the learned potential PET-MAD, so the simulation lets it split and rejoin with no saddle, beside any path that has one. DFT didn't test that.", "reaction_energy_eV": {"rev-vdW-DF2": -1.59, "r²SCAN+rVV10": -1.59, "optB88-vdW": -1.52, "RPBE": -1.84}}, {"step": "Al(CH3)3* → Al(CH3)3(g)", "rev-vdW-DF2": [2.34, 2.34, -5.9, -1.7, 1.3], "r²SCAN+rVV10": [2.84, 2.84, -11.2, -6.0, -2.4], "optB88-vdW": [2.24, 2.24, -4.8, -0.8, 2.1], "RPBE": [0.77, 0.77, 10.9, 12.2, 13.1], "log10_prefactor": 18.9}], "acac*": [{"step": "acac* → CH3C(O)CHC(CH2)O* + H*", "rev-vdW-DF2": [-0.22, 0.56, 7.7, 8.5, 9.0], "r²SCAN+rVV10": [-0.31, 0.52, 8.1, 8.8, 9.3], "optB88-vdW": [-0.15, 0.68, 6.4, 7.4, 8.2], "RPBE": [0.04, 0.82, 4.9, 6.2, 7.1], "bonds_at_the_saddle": "C–H 1.45 Å", "log10_prefactor": 13.4}], "cod*": [{"step": "cod* → cyclo[CH2CH2CHCHCH2CHCHCH]* + H*", "rev-vdW-DF2": [-0.4, 0.34, 10.2, 10.6, 10.9], "r²SCAN+rVV10": [-0.5, 0.29, 10.7, 11.0, 11.2], "optB88-vdW": [-0.35, 0.43, 9.2, 9.8, 10.2], "RPBE": [-0.14, 0.59, 7.5, 8.4, 9.0], "bonds_at_the_saddle": "C–H 1.37 Å", "log10_prefactor": 13.6}, {"step": "cod* → cyclo[CCH2CH2CHCHCH2CH2CH]* + H*", "rev-vdW-DF2": [-0.22, 0.4, 9.7, 10.2, 10.6], "r²SCAN+rVV10": [-0.31, 0.39, 9.8, 10.3, 10.6], "optB88-vdW": [-0.05, 0.56, 8.0, 8.8, 9.4], "RPBE": [0.02, 0.67, 6.9, 7.8, 8.5], "bonds_at_the_saddle": "C–H 1.57 Å", "log10_prefactor": 13.8}, {"step": "cod* → cod(g)", "rev-vdW-DF2": [2.73, 2.73, -10.5, -5.5, -2.0], "r²SCAN+rVV10": [3.17, 3.17, -15.2, -9.4, -5.3], "optB88-vdW": [2.69, 2.69, -10.1, -5.2, -1.7], "RPBE": [0.95, 0.95, 8.3, 10.1, 11.2], "log10_prefactor": 18.5}], "CH3*": [{"step": "CH3* → CH2* + H*", "rev-vdW-DF2": [-0.07, 0.4, 9.6, 10.2, 10.6], "r²SCAN+rVV10": [-0.1, 0.41, 9.5, 10.1, 10.6], "optB88-vdW": [-0.07, 0.42, 9.4, 10.0, 10.5], "RPBE": [-0.03, 0.42, 9.4, 10.0, 10.5], "bonds_at_the_saddle": "C–H 1.68 Å", "log10_prefactor": 13.7}, {"step": "CH3* → CH3(g)", "rev-vdW-DF2": [2.43, 2.43, -8.8, -4.5, -1.4], "r²SCAN+rVV10": [2.4, 2.4, -8.5, -4.2, -1.2], "optB88-vdW": [2.35, 2.35, -7.9, -3.7, -0.8], "RPBE": [1.88, 1.88, -3.0, 0.3, 2.6], "log10_prefactor": 16.9}]}, "the_precursor_alone": {"about": "One dose and purge of the precursor on the clean face at 400 °C, in rev-vdW-DF2's simulation.", "gases_given_off_less_taken_up_per_nm2": {"H2(g)": 12, "CO(g)": 2.9, "Rh(acac)(cod)(g)": -1.4}, "left_on_each_nm2": {"CCHCC*": 2.7, "CCHC*": 1.1, "C*": 0.86, "C2*": 0.26, "CCHCHC*": 0.12}, "one_of_its_routes": "Rh(acac)(cod)(g) → Rh(s) + 2 CCHCC* + 2 CO(g) + 17/2 H2(g) + 3 C*", "steps": [{"step": "Rh(acac)(cod)(g) → Rh(acac)(cod)*", "values": "as above"}, {"step": "Rh(acac)(cod)* → Rh(cyclo[CCH2CH2CHCHCH2CH2CH])(acac)* + H*", "values": "as above"}, {"step": "Rh(cyclo[CCH2CH2CHCHCH2CH2CH])(acac)* → Rh(acac)* + cyclo[CCH2CH2CHCHCH2CH2CH]*", "values": "as above"}, {"step": "cyclo[CCH2CH2CHCHCH2CH2CH]* → cyclo[CCH2CH2CHCHCHCH2CH]* + H*", "values": "as above"}, {"step": "cyclo[CCH2CH2CHCHCHCH2CH]* → cyclo[CCCH2CH2CHCHCHCH2]* + H*", "values": "as above"}, {"step": "cyclo[CCCH2CH2CHCHCHCH2]* → cyclo[CCCH2CH2CCHCHCH2]* + H*", "values": "as above"}, {"step": "cyclo[CCCH2CH2CCHCHCH2]* → cyclo[CCCH2CHCCHCHCH2]* + H*", "values": "as above"}, {"step": "Rh(acac)* → Rh(CH3C(O)CHC(CH2)O)* + H*", "values": "as above"}, {"step": "Rh(CH3C(O)CHC(CH2)O)* → Rh* + CH3C(O)CHC(CH2)O*", "values": "as above"}, {"step": "cyclo[CCCH2CHCCHCHCH2]* → cyclo[CCCH2CHCCCHCH2]* + H*", "values": "as above"}, {"step": "cyclo[CCCH2CHCCCHCH2]* → CCHCH2CCCH2CHC*", "values": "as above"}, {"step": "CH3C(O)CHC(CH2)O* → CH2C(O)CHC(CH2)O* + H*", "values": "as above"}, {"step": "CH2C(O)CHC(CH2)O* → CH2C(O)CHC(CH)O* + H*", "values": "as above"}, {"step": "CCHCH2CCCH2CHC* → CCHCH2CCCHCHC* + H*", "values": "as above"}, {"step": "CH2C(O)CHC(CH)O* → CH2C(O)CHC(C)O* + H*", "values": "as above"}, {"step": "CCHCH2CCCHCHC* → CCH2CHC* + CCHCHC*", "values": "as above"}, {"step": "CH2C(O)CHC(C)O* → CHC(O)CHC(C)O* + H*", "values": "as above"}, {"step": "CHC(O)CHC(C)O* → CC(O)CHC(C)O* + H*", "values": "as above"}, {"step": "CC(O)CHC(C)O* → CHC(C)O* + CCO*", "values": "as above"}, {"step": "CCH2CHC* → CCHCHC* + H*", "values": "as above"}, {"step": "CHC(C)O* → CCO* + CH*", "values": "as above"}, {"step": "CCHCHC* → CCHCC* + H*", "times": "2", "values": "as above"}, {"step": "CCO* → CO* + C*", "times": "2", "values": "as above"}, {"step": "CO* → CO(g)", "times": "2", "values": "as above"}, {"step": "CH* → C* + H*", "values": "as above"}, {"step": "2 H* → H2*, with no saddle by assumption", "times": "17/2", "values": "as above"}, {"step": "H2* → H2(g)", "times": "17/2", "values": "as above"}, {"step": "Rh* → Rh(s)", "values": "as above"}]}, "by_thermodynamics": {"about": "Each reactant's most favourable overall reaction by itself or with the film, whatever its rate, among the calculated solids and this network's gases, by rev-vdW-DF2's free energy at 300 °C.", "Rh(acac)(cod)": {"reaction": "Rh(acac)(cod)(g) → Rh(s) + 29/4 C(s) + CO2(g) + 19/4 CH4(g)", "electronic energy, and free energy at 200, 300 and 400 °C with each gas at 1 bar, in eV": {"rev-vdW-DF2": [-4.42, -7.87, -8.51, -9.13], "r²SCAN+rVV10": [-4.42, -7.87, -8.51, -9.14], "optB88-vdW": [-4.48, -7.93, -8.57, -9.19], "RPBE": [-4.36, -7.81, -8.45, -9.07]}, "agreement": "The functionals agree on the sign at 300 °C, where they differ by up to 0.12 eV, or 1% of its mean size."}, "Al(CH3)3": {"reaction": "Rh(s) + Al(CH3)3(g) → RhAl(s) + 3/4 C(s) + 9/4 CH4(g)", "electronic energy, and free energy at 200, 300 and 400 °C with each gas at 1 bar, in eV": {"rev-vdW-DF2": [-3.41, -3.72, -3.79, -3.85], "r²SCAN+rVV10": [-3.62, -3.93, -4.0, -4.06], "optB88-vdW": [-3.25, -3.56, -3.63, -3.69], "RPBE": [-3.27, -3.58, -3.65, -3.71]}, "agreement": "The functionals agree on the sign at 300 °C, where they differ by up to 0.37 eV, or 10% of its mean size."}}, "decomposition_in_the_gas": {"method": "Single points in Gaussian bases in our DFT code, on PBE0-D3(BJ) structures, for the single steps that a search with the learned potential OrbMol-v2 found likeliest. Saddles have transition-state theory's rates, and bonds that break without one a ceiling, from rejoining at every collision. The rates are for 10 Pa of the vapour in 100 Pa of N2, and are forward ones alone, so less is lost where the products rejoin. Surfaces, chains and routes of several steps aren't counted, and can be far faster. Against 5 measured rates of silanes' and aluminium alkyls' eliminations at high pressure, the rates were off by a mean factor of 18.1 in ωB97M-V, 19.8 in PBE0-D3(BJ) and 86.0 in r²SCAN-D4. As free-energy barriers, in ωB97M-V, 8 differences between them of over 0.2 eV (0.68 on average) were 29% off, and 100% had the right sign. So ωB97M-V missed our pass mark (tenfold, with differences under 50% off and 85% right in sign). No transition metal's rate was checked, nor the slowing at low pressure. These rates aren't in the simulation.", "Rh(acac)(cod)": {"fastest_at_400_°C": "Rh(acac)(cod) → Rh(CH3)(cod) + CH3C(O)CHCO", "doubts": ["A cyclic diene can pass its hydrogens to the metal and on to another ligand, or lose them as H2, in several steps, which the total lacks."], "log10 of a ceiling on the calculated channels' forward rate per second at 200, 300 and 400 °C": {"ωB97M-V": [-12.1, -6.2, -2.0], "PBE0-D3(BJ)": [-12.2, -6.2, -2.1], "r²SCAN-D4": [-12.0, -6.1, -1.9], "ωB97M(2)": [-13.1, -7.0, -2.7], "CCSD(T)": [-12.6, -6.6, -2.4]}}, "Al(CH3)3": {"fastest_at_400_°C": "Al(CH3)3 → Al(CH3)2 + CH3", "log10 of a ceiling on the calculated channels' forward rate per second at 200, 300 and 400 °C": {"ωB97M-V": [-21.6, -14.8, -9.9], "PBE0-D3(BJ)": [-18.9, -12.6, -8.1], "r²SCAN-D4": [-17.6, -11.4, -7.1], "ωB97M(2)": [-21.1, -14.3, -9.6], "CCSD(T)": [-20.3, -13.7, -9.0]}}}}, "simulated_growth": {"about": "Simulated every 25 °C. Growth is the metal's atoms a nm² in the last cycle, and counts from 0.15. It's unlimited, as in chemical vapour deposition, if it's over 30 or if a dose of the precursor by itself still deposits over a quarter as much after 200 to 1,900 s of it, on the shared steps, which lack any traps or routes that this cycle's add. That deposit may then still be changing, by tenfold or more. What one reactant deposits otherwise is named at about that share, and etching is a net loss of the metal. Such rates assume an endless supply of gas. Self-limited growth needn't be saturated, since the cycle may clear the residues that stop a reactant by itself. A window is where growth is self-limited, the metal's share of the deposit is within 9 at.% of the film's, the precursor doesn't go on depositing with its residues, and no foreign solid is named. One is named only if it's favoured at the end of every dose (in unlimited growth, of the precursor's), among the elements and the incomplete set of compounds, nearly all binary, that were calculated. The face also has to hold over one atom a nm² of each of its foreign elements, even if only in whole ligands, so a solid may be favoured within a window too. Of several, the one that gains most for each of its atoms is named, though another may be more stable. All four functionals put every checked deposition from a halide, a carbonyl or RuO4 too far uphill, by about half of its enthalpy's mean size, so a lack of growth, or etching, may be false even where they agree.", "doubt": "In the model all sites are alike, and each fragment and top has the best place that was found, so on this face every site can act as the step's edge, and the terraces have no paths of their own. As the precursor lands, a ligand already lets go of much of its hold on the metal, so its binding includes that, and its first barriers aren't those of the whole molecule. Whether a search finds such a form is partly chance, and can make similar precursors' binding differ by over 2 eV. The precursor's carbon has no sink in the model's main runs, so any that stays shuts the face, and limits the growth by assumption. A lack of deposition by the precursor alone, or a window's upper end, is therefore no sign that it's stable. In the other limit, if its carbon can also become graphite with no barrier, which may be too easy, the precursor alone first goes on depositing at 275 °C in rev-vdW-DF2. Only bare C atoms and chains become graphite, so any other fragments can jam the face, and delay that by over 100 K.", "rev-vdW-DF2": {"outcomes": {"50 to 650 °C": "no growth of Rh, with solid C favoured"}, "°C": [100, 150, 200, 250, 300, 350, 400], "Rh in a cycle": [0, 0, 0, 0, 0, 0, 0], "Rh from the precursor alone, with no sink for its carbon": [0, 0, 0, 0, 0, 0, 0], "Rh from the precursor alone, if its residues can form solids, and its carbon graphite, with no barrier": [0, 0, 0, 0, 3.1, 3.8, 12], "C left in broken ligands by its first dose": [18, 17, 17, 17, 16, 16, 16], "at_400_°C_where_the_cycles_give_no_growth": {"left_on_each_nm2": {"Al*": 12, "Al(CH3)*": 8.7, "CCHCC*": 2.8, "C2*": 2.6}}}, "r²SCAN+rVV10": {"outcomes": {"50 to 650 °C": "no growth of Rh, with solid C favoured"}, "°C": [100, 150, 200, 250, 300, 350, 400], "Rh in a cycle": [0, 0, 0, 0, 0, 0, 0], "Rh from the precursor alone, with no sink for its carbon": [0, 0, 0, 0, 0, 0, 0], "Rh from the precursor alone, if its residues can form solids, and its carbon graphite, with no barrier": [0, 0.012, 0, 0, 0, 2.5, 5.1], "still_changing_in_the_last_cycle": "500 °C", "C left in broken ligands by its first dose": [18, 18, 16, 16, 16, 16, 16], "at_400_°C_where_the_cycles_give_no_growth": {"left_on_each_nm2": {"Al*": 14, "Al(CH3)*": 9.1, "C2*": 2.8, "CCHCC*": 2.7}}}, "optB88-vdW": {"outcomes": {"50 to 650 °C": "no growth of Rh, with solid C favoured"}, "°C": [100, 150, 200, 250, 300, 350, 400], "Rh in a cycle": [0, 0, 0, 0, 0, 0, 0], "Rh from the precursor alone, with no sink for its carbon": [0, 0, 0, 0, 0, 0, 0], "Rh from the precursor alone, if its residues can form solids, and its carbon graphite, with no barrier": [0, 0, 0, 0.66, 2.9, 4.4, 6.0], "C left in broken ligands by its first dose": [18, 18, 18, 17, 17, 17, 16], "at_400_°C_where_the_cycles_give_no_growth": {"left_on_each_nm2": {"Al*": 12, "Al(CH3)*": 8.8, "C2*": 2.8, "CCHCC*": 2.4}}}, "RPBE": {"outcomes": {"50 to 225 °C": "no growth of Rh, with solid C favoured", "250 to 325 °C": "no growth of Rh, with solid RhAl favoured", "350 to 650 °C": "no growth of Rh, with solid C favoured"}, "°C": [100, 150, 200, 250, 300, 350, 400], "Rh in a cycle": [0, 0, 0, 0, 0, 0, 0], "Rh from the precursor alone, with no sink for its carbon": [0, 0, 0, 0, 0, 0, 0], "Rh from the precursor alone, if its residues can form solids, and its carbon graphite, with no barrier": [0, 0.0066, 0.0087, 0.011, 0.015, 0.019, 0.024], "still_changing_in_the_last_cycle": "550 to 650 °C", "C left in broken ligands by its first dose": [3.1, 1.9, 1.6, 1.1, 1.1, 1.1, 1.1], "at_400_°C_where_the_cycles_give_no_growth": {"left_on_each_nm2": {"Al*": 11, "Al(CH3)*": 5.3, "C*": 3.4, "C2*": 1.8}}}, "rev-vdW-DF2, if every adsorbate crowds every other": {"50 to 450 °C": "no growth of Rh, with solid C favoured", "475 to 650 °C": "no growth of Rh, with solid RhAl favoured"}}, "one_simulated_cycle": {"about": "Cycle 100 of rev-vdW-DF2's simulation at 400 °C, on each nm². Only the largest amounts are given.", "doses": [{"dose": "Rh(acac)(cod)", "gases_given_off_less_taken_up": {}, "left_after_its_purge": {"Al*": 12, "Al(CH3)*": 8.7, "CCHCC*": 2.8, "C2*": 2.6, "C*": 0.35, "CCHC*": 0.13}}, {"dose": "Al(CH3)3", "gases_given_off_less_taken_up": {"CH4(g)": 0.0063}, "left_after_its_purge": {"Al*": 12, "Al(CH3)*": 8.7, "CCHCC*": 2.8, "C2*": 2.6, "C*": 0.35, "CCHC*": 0.13}}]}, "simulated_window_up_to_400_°C": {"rev-vdW-DF2": "none", "r²SCAN+rVV10": "none", "optB88-vdW": "none", "RPBE": "none", "agreement": "No functional has one.", "rev-vdW-DF2, if every adsorbate crowds every other": "none"}}